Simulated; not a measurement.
{"material": "YGe on AlGaN₂(0001)", "family": "contacts to nitride semiconductors", "design": {"semiconductor": "AlGaN2", "face": "(0001)", "contact": "YGe"}, "name": "YGe on AlGaN₂(0001)", "semiconductor": "AlGaN2", "semiconductor_face": "(0001)", "contact": "YGe", "contact_structure": "CrB type", "contact_space_group": "Cmcm", "spin": "none, so any magnetic order is left out", "terminating_element": null, "segregated_element": null, "method": "Periodic cells of alternating semiconductor and contact, each with two interfaces and its own orientation of the contact, which takes the strain. The learned potential PET-MAD chose each cell's endings and arrangement. Our DFT code then relaxed all but the semiconductor's middle in r²SCAN (PAW, 480 eV). A barrier joins r²SCAN's Fermi level to the bulk's HSE06 band edges through the electrostatic potential in that middle, with spin–orbit coupling in the valence edge. It is the named face's, and the interface energy is the mean of that face's and the opposite one's. The interface energy is against the bulk semiconductor and the strained contact, whose strain energy is the learned potential's, at the chemical potentials given, which are in the middle of any range that is left free, and against the pure element for any added atoms. That with no reservoir has each cell at the potentials that favour it least, of those that the two crystals allow with the difference between the two mixed elements held as given. A relaxation has settled once its forces are under 0.12 eV/Å and the next step promises under 0.03 eV, or once they are under 0.35 eV/Å and two steps have gained under 0.03 eV.", "check_against_measurements": {"summary": "This method failed its comparison with measurements on such contacts. Against published electron barriers of 13 contacts on GaN and AlN, it was 1.16 eV off (root mean square), though studies of n-type and p-type layers differ by more than that among themselves. Within one study, the difference between two contacts was 1.00 eV off, which is worse than the 0.42 eV of predicting none. AlGaN₂, BN, most compounds and interface energies are unchecked. That comparison came before the search was made to favour stoichiometric faces, and a rerun of most of its cases was still worse than predicting none. The calculated gaps of GaN and AlN are 3.15 and 5.61 eV, against a measured 3.43 (Liu et al., MRS Proceedings) and 6.02 (Physical Review B 82, 075208, 2010). So these values are this method's, and aren't known to be a real contact's.", "properties": {}}, "notes": ["across this face the ordered alloy is a stack of pure planes, and each face is tried with only three of its four endings, so which parent compound's layer the contact meets, and a surplus of up to a plane, needn't be a preference", "on this polar face the barrier is rough, as the potential's slope in the semiconductor's middle is followed in a straight line to the face", "every interface is clean and at 0 K; the search lets the outer 3 to 4 Å of each crystal mix, which for a reactive metal can take up most or all of the contact, as that may be only 11 Å thick", "the search is short and can miss the lowest arrangement, and the barriers have no image lowering or band bending", "the k-mesh is shifted to leave out the zone's centre, so states at a band's very edge aren't sampled; a negative barrier means that the Fermi level lies in the band, and its size is rough", "VASP supplied the band edges' small steps from the k-mesh to the true extrema, and the spin–orbit shift", "the two mixed elements' chemical potentials differ as the energies of formation of AlN and GaN do, or as nearly as the contact allows", "in choosing the cells, any more or less N than a stoichiometric face has was priced at whichever end of the semiconductor's range of chemical potentials favours it least", "AlGaN₂ is an ordered crystal, which stands for the alloy with equal parts", "the search could add or remove outer atoms, so the element that meets the contact needn't be the one that usually ends this face"], "caution": "Some of these results are doubtful; see the notes after them.", "electron_barrier_eV": 1.58, "hole_barrier_eV": 2.6, "hse06_band_gap_eV": 4.18, "interface_energy_J_per_m2": 1.06, "interface_energy_with_no_reservoir_J_per_m2": 1.51, "values_are": "means over the cells", "cells_without_a_result": 0, "barrier_standard_error_eV": 0.22, "barrier_standard_error_is": "from these cells' scatter", "chemical_potentials_against_the_elements_eV": {"Al": -2.6, "Ga": -0.65, "N": -0.65, "Y": -1.0, "Ge": -1.0}, "cells": [{"contact_face": "(001)", "contact_strains_percent": [-0.6, -6.3], "area_angstrom2": 42.8, "formula": "Al20Ga25Ge13N45Y16", "electron_barrier_eV": 2.06, "hole_barrier_eV": 2.12, "interface_energy_J_per_m2": 1.02, "rough_electron_barrier_at_the_opposite_face_eV": 1.47, "k_mesh": [6, 4, 1], "largest_force_eV_per_angstrom": 0.062, "relaxation_settled": true, "thickest_mixed_layer_angstrom": 1.7, "contact_atoms": 29, "contact_atoms_over_3.6_angstrom_from_the_semiconductors": 21, "structure_from_the_learned_potential": {"lattice_angstrom": [[0.0, 5.448, 0.0], [-7.864, -2.724, 0.0], [2.724, 3.918, 39.465]], "species": ["Y", "Y", "Ge", "Ge", "Y", "Y", "N", "N", "N", "N", "N", "Ga", "Ga", "Ga", "Ga", "Ga", "N", "N", "N", "N", "N", "Al", "Al", "Al", "Al", "Al", "N", "N", "N", "N", "N", "Ga", "Ga", "Ga", "Ga", "Ga", "N", "N", "N", "N", "N", "Al", "Al", "Al", "Al", "Al", "N", "N", "N", "N", "N", "Ga", "Ga", "Ga", "Ga", "Ga", "N", "N", "N", "N", "N", "Al", "Al", "Al", "Al", "Al", "N", "N", "N", "N", "N", "Ga", "Ga", "Ga", "Ga", "Ga", "Al", "N", "N", "N", "N", "N", "Al", "Al", "Al", "Al", "Ga", "N", "N", "N", "Ga", "N", "Ga", "Ga", "N", "Y", "Y", "Ga", "Ge", "Ge", "Y", "Ge", "Y", "Y", "Y", "Ge", "Ge", "Y", "Y", "Ge", "Ge", "Y", "Y", "Ge", "Ge", "Y", "Y", "Ge", "Ge"], "cartesian_positions_angstrom": [[-5.825, -0.674, -14.66], [-1.784, 0.82, -14.476], [-4.607, 2.053, -14.359], [-0.758, 3.575, -14.25], [-6.7, 1.723, -12.238], [-3.066, 3.56, -12.109], [-3.131, -0.098, -10.629], [-4.737, 2.714, -10.626], [-6.312, 0.118, -10.594], [-1.646, 2.725, -10.582], [-7.784, 2.708, -10.512], [-0.016, 1.845, -9.991], [-4.79, -0.878, -9.902], [-3.165, 1.701, -9.88], [-1.514, 4.553, -9.838], [-6.227, 1.86, -9.637], [0.002, 1.824, -7.962], [-4.732, -0.911, -7.934], [-3.154, 1.797, -7.927], [-1.567, 4.543, -7.902], [-6.276, 1.823, -7.779], [-1.566, 2.715, -7.348], [-3.154, -0.011, -7.325], [-0.016, 0.03, -7.3], [-6.304, -0.026, -7.298], [-4.687, 2.737, -7.284], [-6.294, -0.008, -5.423], [-3.15, -0.002, -5.442], [-4.706, 2.731, -5.415], [-0.008, 0.008, -5.424], [-1.574, 2.721, -5.455], [-7.871, -0.904, -4.748], [-4.717, -0.904, -4.745], [-6.292, 1.818, -4.759], [-1.577, 4.536, -4.76], [-3.137, 1.813, -4.754], [-7.864, -0.908, -2.798], [-4.718, -0.908, -2.798], [-6.291, 1.816, -2.798], [-1.573, 4.54, -2.798], [-3.145, 1.816, -2.798], [-6.291, 0.0, -2.226], [-3.145, 0.0, -2.226], [-4.718, 2.724, -2.226], [0.0, 0.0, -2.226], [-1.573, 2.724, -2.226], [-6.291, 0.0, -0.334], [-3.145, 0.0, -0.334], [-4.718, 2.724, -0.334], [0.0, 0.0, -0.334], [-1.573, 2.724, -0.334], [-7.864, -0.908, 0.334], [-4.718, -0.908, 0.334], [-6.291, 1.816, 0.334], [-1.573, 4.54, 0.334], [-3.145, 1.816, 0.334], [-7.864, -0.908, 2.3], [-4.718, -0.908, 2.3], [-6.291, 1.816, 2.3], [-1.573, 4.54, 2.3], [-3.145, 1.816, 2.3], [-6.291, 0.0, 2.872], [-3.145, 0.0, 2.872], [-4.718, 2.724, 2.872], [0.0, 0.0, 2.872], [-1.573, 2.724, 2.872], [-6.299, 0.002, 4.77], [-3.145, -0.001, 4.779], [-4.719, 2.719, 4.768], [-0.0, 0.005, 4.77], [-1.572, 2.725, 4.769], [-7.867, -0.907, 5.434], [-4.73, -0.912, 5.415], [-6.294, 1.818, 5.428], [-1.564, 4.539, 5.423], [-3.143, 1.823, 5.421], [-1.563, 2.735, 7.974], [-6.294, 1.822, 7.395], [-1.556, 4.539, 7.401], [-4.741, -0.917, 7.382], [-3.133, 1.821, 7.405], [-0.008, 1.821, 7.412], [-3.156, -0.017, 7.882], [-4.724, 2.712, 7.959], [-7.849, 2.733, 7.989], [-6.304, 0.017, 7.968], [-3.13, 1.724, 10.438], [-4.678, 2.684, 9.86], [-3.191, -0.046, 9.762], [-0.031, 5.486, 9.889], [0.021, 1.816, 10.608], [-6.318, 0.003, 9.849], [-4.754, -0.934, 10.46], [-1.61, 4.636, 10.508], [-1.558, 2.765, 9.958], [-6.296, 1.843, 11.151], [-3.05, 3.327, 12.935], [-5.813, -0.815, 12.772], [-2.011, 0.574, 12.742], [-5.288, 3.182, 14.802], [-7.984, -0.849, 14.659], [-1.279, 4.574, 14.868], [-4.145, 0.537, 14.847], [-3.06, 3.297, 16.862], [-6.992, 1.953, 16.888], [-1.929, 0.667, 16.826], [-5.878, -0.687, 16.871], [-8.052, -0.838, 18.906], [-4.105, 0.525, 18.903], [-1.314, 4.527, 18.903], [-5.234, 3.165, 18.895], [-3.048, 3.301, 20.949], [-6.996, 1.929, 20.919], [-1.935, 0.672, 20.943], [-5.87, -0.709, 20.921], [-8.01, -0.844, 23.026], [-4.14, 0.487, 23.01], [-1.269, 4.511, 22.994], [-5.235, 3.106, 22.883]]}, "structure_relaxed_in_r2scan": {"lattice_angstrom": [[0.0, 5.448, 0.0], [-7.864, -2.724, 0.0], [2.741, 3.827, 39.517]], "species": ["Y", "Y", "Ge", "Ge", "Y", "Y", "N", "N", "N", "N", "N", "Ga", "Ga", "Ga", "Ga", "Ga", "N", "N", "N", "N", "N", "Al", "Al", "Al", "Al", "Al", "N", "N", "N", "N", "N", "Ga", "Ga", "Ga", "Ga", "Ga", "N", "N", "N", "N", "N", "Al", "Al", "Al", "Al", "Al", "N", "N", "N", "N", "N", "Ga", "Ga", "Ga", "Ga", "Ga", "N", "N", "N", "N", "N", "Al", "Al", "Al", "Al", "Al", "N", "N", "N", "N", "N", "Ga", "Ga", "Ga", "Ga", "Ga", "Al", "N", "N", "N", "N", "N", "Al", "Al", "Al", "Al", "Ga", "N", "N", "N", "Ga", "N", "Ga", "Ga", "N", "Y", "Y", "Ga", "Ge", "Ge", "Y", "Ge", "Y", "Y", "Y", "Ge", "Ge", "Y", "Y", "Ge", "Ge", "Y", "Y", "Ge", "Ge", "Y", "Y", "Ge", "Ge"], "cartesian_positions_angstrom": [[-5.834, -0.638, -14.651], [-1.817, 0.849, -14.511], [-4.612, 2.104, -14.344], [-0.738, 3.599, -14.25], [-6.688, 1.726, -12.251], [-3.057, 3.566, -12.126], [-3.13, -0.095, -10.603], [-4.733, 2.717, -10.611], [-6.303, 0.118, -10.572], [-1.639, 2.728, -10.568], [-7.779, 2.711, -10.493], [-0.011, 1.845, -10.003], [-4.784, -0.882, -9.904], [-3.162, 1.706, -9.89], [-1.513, 4.557, -9.841], [-6.227, 1.858, -9.648], [0.0, 1.823, -7.945], [-4.73, -0.914, -7.916], [-3.155, 1.798, -7.92], [-1.567, 4.543, -7.888], [-6.276, 1.822, -7.778], [-1.565, 2.714, -7.353], [-3.153, -0.01, -7.329], [-0.014, 0.029, -7.306], [-6.304, -0.026, -7.304], [-4.688, 2.735, -7.288], [-6.293, -0.008, -5.416], [-3.149, -0.002, -5.434], [-4.706, 2.728, -5.408], [-0.005, 0.005, -5.417], [-1.574, 2.72, -5.446], [-7.87, -0.906, -4.753], [-4.716, -0.905, -4.75], [-6.291, 1.816, -4.762], [-1.576, 4.534, -4.764], [-3.136, 1.812, -4.757], [-7.864, -0.908, -2.798], [-4.718, -0.908, -2.798], [-6.291, 1.816, -2.798], [-1.573, 4.54, -2.798], [-3.145, 1.816, -2.798], [-6.291, 0.0, -2.226], [-3.145, 0.0, -2.226], [-4.718, 2.724, -2.226], [0.0, 0.0, -2.226], [-1.573, 2.724, -2.226], [-6.291, 0.0, -0.334], [-3.145, 0.0, -0.334], [-4.718, 2.724, -0.334], [0.0, 0.0, -0.334], [-1.573, 2.724, -0.334], [-7.864, -0.908, 0.334], [-4.718, -0.908, 0.334], [-6.291, 1.816, 0.334], [-1.573, 4.54, 0.334], [-3.145, 1.816, 0.334], [-7.864, -0.908, 2.3], [-4.718, -0.908, 2.3], [-6.291, 1.816, 2.3], [-1.573, 4.54, 2.3], [-3.145, 1.816, 2.3], [-6.291, 0.0, 2.872], [-3.145, 0.0, 2.872], [-4.718, 2.724, 2.872], [0.0, 0.0, 2.872], [-1.573, 2.724, 2.872], [-6.297, 0.004, 4.761], [-3.143, 0.001, 4.768], [-4.718, 2.722, 4.759], [0.002, 0.007, 4.762], [-1.568, 2.729, 4.761], [-7.865, -0.906, 5.441], [-4.728, -0.909, 5.418], [-6.294, 1.819, 5.433], [-1.562, 4.542, 5.431], [-3.139, 1.825, 5.424], [-1.561, 2.743, 7.987], [-6.294, 1.823, 7.388], [-1.559, 4.547, 7.394], [-4.734, -0.913, 7.368], [-3.128, 1.827, 7.385], [-0.006, 1.823, 7.404], [-3.158, -0.006, 7.9], [-4.717, 2.715, 7.961], [-7.85, 2.737, 8.005], [-6.296, 0.012, 7.978], [-3.109, 1.751, 10.491], [-4.664, 2.688, 9.838], [-3.2, -0.021, 9.764], [-0.032, 5.491, 9.902], [0.025, 1.832, 10.624], [-6.297, -0.018, 9.846], [-4.734, -0.947, 10.486], [-1.622, 4.645, 10.524], [-1.541, 2.779, 9.933], [-6.269, 1.836, 11.117], [-3.017, 3.362, 13.013], [-5.789, -0.851, 12.801], [-2.183, 0.651, 12.717], [-5.312, 3.17, 14.861], [-8.033, -0.913, 14.664], [-1.254, 4.476, 15.007], [-4.147, 0.534, 14.92], [-3.084, 3.274, 16.908], [-7.005, 1.93, 16.943], [-1.927, 0.648, 16.885], [-5.893, -0.698, 16.881], [-8.034, -0.882, 18.965], [-4.105, 0.467, 18.956], [-1.324, 4.498, 18.969], [-5.24, 3.092, 18.971], [-3.062, 3.274, 20.998], [-7.005, 1.902, 20.992], [-1.936, 0.674, 20.976], [-5.875, -0.703, 20.962], [-8.005, -0.925, 23.067], [-4.105, 0.404, 23.057], [-1.253, 4.399, 23.026], [-5.209, 3.009, 22.943]]}}, {"contact_face": "(111)", "contact_strains_percent": [-1.5, -6.0], "area_angstrom2": 60.0, "formula": "Al28Ga34Ge18N65Y20", "electron_barrier_eV": 1.57, "hole_barrier_eV": 2.61, "interface_energy_J_per_m2": 0.79, "rough_electron_barrier_at_the_opposite_face_eV": 1.73, "k_mesh": [6, 2, 1], "largest_force_eV_per_angstrom": 0.051, "relaxation_settled": true, "thickest_mixed_layer_angstrom": 1.3, "contact_atoms": 38, "contact_atoms_over_3.6_angstrom_from_the_semiconductors": 20, "structure_from_the_learned_potential": {"lattice_angstrom": [[0.0, 5.448, 0.0], [-11.009, -2.724, 0.0], [-1.923, 0.305, 37.697]], "species": ["Ge", "Y", "Ge", "Y", "Ge", "N", "Ge", "N", "Y", "Y", "Y", "Y", "N", "N", "N", "N", "N", "N", "N", "Ga", "Ga", "Ga", "Ga", "Ga", "Ga", "Ga", "N", "N", "N", "N", "N", "N", "N", "Al", "Al", "Al", "Al", "Al", "Al", "Al", "N", "N", "N", "N", "N", "N", "N", "Ga", "Ga", "Ga", "Ga", "Ga", "Ga", "Ga", "N", "N", "N", "N", "N", "N", "N", "Al", "Al", "Al", "Al", "Al", "Al", "Al", "N", "N", "N", "N", "N", "N", "N", "Ga", "Ga", "Ga", "Ga", "Ga", "Ga", "Ga", "N", "N", "N", "N", "N", "N", "N", "Al", "Al", "Al", "Al", "Al", "Al", "Al", "N", "N", "N", "N", "N", "N", "N", "Ga", "Ga", "Ga", "Ga", "Ga", "Ga", "Ga", "Al", "Al", "N", "N", "N", "N", "N", "N", "N", "Al", "Al", "Al", "Al", "Al", "N", "N", "Ga", "Ga", "N", "N", "N", "Ga", "Ga", "Ga", "Ga", "N", "N", "Y", "Y", "Y", "Ge", "Ge", "Y", "Ge", "Ge", "Ge", "Ge", "Y", "Y", "Y", "Y", "Ge", "Ge", "Ge", "Ge", "Y", "Y", "Y", "Y", "Ge", "Ge", "Ge", "Ge", "Y", "Y"], "cartesian_positions_angstrom": [[-10.862, -0.882, -15.454], [-7.803, -0.867, -15.398], [-5.2, 3.231, -15.296], [-2.29, 3.235, -15.193], [-4.564, 1.453, -13.618], [-8.913, 0.189, -13.697], [-9.722, -1.624, -13.376], [-1.931, 4.175, -13.217], [-1.769, 0.86, -12.408], [-7.363, 1.252, -12.35], [-4.119, 4.025, -12.395], [-10.84, 0.904, -12.312], [-1.522, 2.609, -10.65], [-6.303, 0.076, -10.625], [-0.074, 5.34, -10.618], [-3.162, -0.007, -10.612], [-7.842, 2.683, -10.579], [-9.453, 0.035, -10.562], [-4.693, 2.857, -10.448], [-7.874, -0.921, -9.964], [-3.166, 1.833, -9.868], [-1.623, 4.437, -9.852], [-10.97, -1.008, -9.871], [-9.42, 1.83, -9.824], [-6.23, 1.896, -9.791], [-4.786, -0.792, -9.74], [-7.856, -0.906, -7.953], [-1.588, 4.511, -7.91], [-3.138, 1.81, -7.912], [0.006, 1.786, -7.92], [-9.439, 1.822, -7.893], [-6.283, 1.829, -7.867], [-4.728, -0.872, -7.839], [-9.429, -0.012, -7.345], [-7.866, 2.744, -7.319], [-1.563, 2.701, -7.319], [-0.008, 5.43, -7.316], [-4.706, 2.733, -7.301], [-3.136, 0.006, -7.295], [-6.32, 0.013, -7.292], [-9.438, -0.003, -5.451], [-6.303, 0.004, -5.416], [-7.868, 2.73, -5.434], [-3.14, 0.002, -5.421], [-4.713, 2.727, -5.424], [-0.006, -0.006, -5.435], [-1.569, 2.719, -5.437], [-11.005, -0.912, -4.759], [-7.872, -0.906, -4.751], [-9.437, 1.812, -4.762], [-4.721, -0.902, -4.753], [-6.294, 1.824, -4.754], [-1.572, 4.534, -4.752], [-3.141, 1.818, -4.749], [-11.009, -0.908, -2.798], [-7.864, -0.908, -2.798], [-9.436, 1.816, -2.798], [-4.718, -0.908, -2.798], [-6.291, 1.816, -2.798], [-1.573, 4.54, -2.798], [-3.145, 1.816, -2.798], [-9.436, 0.0, -2.226], [-6.291, 0.0, -2.226], [-7.864, 2.724, -2.226], [-3.145, 0.0, -2.226], [-4.718, 2.724, -2.226], [0.0, 0.0, -2.226], [-1.573, 2.724, -2.226], [-9.436, 0.0, -0.334], [-6.291, 0.0, -0.334], [-7.864, 2.724, -0.334], [-3.145, 0.0, -0.334], [-4.718, 2.724, -0.334], [0.0, 0.0, -0.334], [-1.573, 2.724, -0.334], [-11.009, -0.908, 0.334], [-7.864, -0.908, 0.334], [-9.436, 1.816, 0.334], [-4.718, -0.908, 0.334], [-6.291, 1.816, 0.334], [-1.573, 4.54, 0.334], [-3.145, 1.816, 0.334], [-11.009, -0.908, 2.3], [-7.864, -0.908, 2.3], [-9.436, 1.816, 2.3], [-4.718, -0.908, 2.3], [-6.291, 1.816, 2.3], [-1.573, 4.54, 2.3], [-3.145, 1.816, 2.3], [-9.436, 0.0, 2.872], [-6.291, 0.0, 2.872], [-7.864, 2.724, 2.872], [-3.145, 0.0, 2.872], [-4.718, 2.724, 2.872], [0.0, 0.0, 2.872], [-1.573, 2.724, 2.872], [-9.436, 0.007, 4.772], [-6.294, 0.0, 4.785], [-7.873, 2.726, 4.776], [-3.146, -0.002, 4.766], [-4.718, 2.724, 4.763], [0.004, 0.001, 4.776], [-1.572, 2.723, 4.779], [-11.001, -0.907, 5.42], [-7.874, -0.908, 5.427], [-9.438, 1.815, 5.437], [-4.711, -0.914, 5.421], [-6.292, 1.83, 5.417], [-1.573, 4.547, 5.416], [-3.153, 1.811, 5.416], [-4.709, 2.703, 7.984], [-9.444, 0.005, 7.988], [-1.57, 4.551, 7.392], [-6.292, 1.842, 7.382], [-7.881, -0.906, 7.418], [-10.991, -0.906, 7.403], [-3.153, 1.799, 7.384], [-4.705, -0.922, 7.4], [-9.442, 1.809, 7.433], [-1.578, 2.72, 7.896], [-0.008, 5.459, 7.959], [-6.284, 0.022, 7.88], [-3.14, -0.002, 7.954], [-7.863, 2.716, 7.975], [-1.567, 2.717, 9.751], [-6.276, 0.026, 9.729], [-4.774, -0.911, 10.38], [-11.093, -0.868, 10.571], [-0.048, 0.037, 9.886], [-3.151, -0.016, 9.91], [-7.936, 2.742, 9.886], [-9.507, 1.903, 10.587], [-3.051, 1.8, 10.627], [-7.78, -0.892, 10.394], [-1.584, 4.48, 10.504], [-9.437, 0.036, 10.023], [-4.655, 2.698, 9.91], [-6.315, 1.796, 11.097], [-3.722, 3.383, 13.155], [-9.168, -0.432, 13.065], [-0.864, 3.424, 12.792], [-6.34, -0.951, 12.772], [-1.558, 0.731, 13.547], [-4.494, 0.717, 13.753], [-9.845, 2.296, 13.37], [-3.486, -0.784, 15.712], [-8.968, 0.533, 15.787], [-6.394, -0.671, 15.755], [-0.844, 3.447, 15.802], [-4.221, 2.012, 16.493], [-9.727, -2.101, 16.414], [-1.607, 0.81, 16.595], [-7.131, 2.095, 16.653], [-0.717, 4.697, 18.592], [-6.22, 0.586, 18.491], [-9.13, 0.741, 18.697], [-3.61, -0.639, 18.65], [-1.501, 2.054, 19.327], [-7.012, -2.039, 19.328], [-9.917, -1.881, 19.487], [-4.408, 2.191, 19.488], [-8.951, 2.096, 21.337], [-3.485, 0.659, 21.274], [-6.375, 0.718, 21.443], [-0.771, -0.596, 21.827]]}, "structure_relaxed_in_r2scan": {"lattice_angstrom": [[0.0, 5.448, 0.0], [-11.009, -2.724, 0.0], [-1.934, 0.294, 37.631]], "species": ["Ge", "Y", "Ge", "Y", "Ge", "N", "Ge", "N", "Y", "Y", "Y", "Y", "N", "N", "N", "N", "N", "N", "N", "Ga", "Ga", "Ga", "Ga", "Ga", "Ga", "Ga", "N", "N", "N", "N", "N", "N", "N", "Al", "Al", "Al", "Al", "Al", "Al", "Al", "N", "N", "N", "N", "N", "N", "N", "Ga", "Ga", "Ga", "Ga", "Ga", "Ga", "Ga", "N", "N", "N", "N", "N", "N", "N", "Al", "Al", "Al", "Al", "Al", "Al", "Al", "N", "N", "N", "N", "N", "N", "N", "Ga", "Ga", "Ga", "Ga", "Ga", "Ga", "Ga", "N", "N", "N", "N", "N", "N", "N", "Al", "Al", "Al", "Al", "Al", "Al", "Al", "N", "N", "N", "N", "N", "N", "N", "Ga", "Ga", "Ga", "Ga", "Ga", "Ga", "Ga", "Al", "Al", "N", "N", "N", "N", "N", "N", "N", "Al", "Al", "Al", "Al", "Al", "N", "N", "Ga", "Ga", "N", "N", "N", "Ga", "Ga", "Ga", "Ga", "N", "N", "Y", "Y", "Y", "Ge", "Ge", "Y", "Ge", "Ge", "Ge", "Ge", "Y", "Y", "Y", "Y", "Ge", "Ge", "Ge", "Ge", "Y", "Y", "Y", "Y", "Ge", "Ge", "Ge", "Ge", "Y", "Y"], "cartesian_positions_angstrom": [[-10.952, -0.847, -15.395], [-7.919, -0.849, -15.431], [-5.361, 3.254, -15.193], [-2.371, 3.272, -15.166], [-4.494, 1.488, -13.61], [-8.892, 0.133, -13.616], [-9.761, -1.663, -13.361], [-1.912, 4.204, -13.198], [-1.749, 0.868, -12.443], [-7.326, 1.278, -12.429], [-4.108, 4.063, -12.361], [-10.827, 0.905, -12.325], [-1.521, 2.622, -10.616], [-6.29, 0.075, -10.634], [-0.069, 5.346, -10.577], [-3.158, -0.005, -10.575], [-7.839, 2.681, -10.584], [-9.462, 0.03, -10.527], [-4.69, 2.86, -10.428], [-7.867, -0.919, -9.996], [-3.161, 1.833, -9.87], [-1.616, 4.447, -9.85], [-10.973, -1.002, -9.863], [-9.417, 1.831, -9.829], [-6.234, 1.888, -9.814], [-4.786, -0.792, -9.732], [-7.852, -0.906, -7.949], [-1.589, 4.512, -7.888], [-3.138, 1.811, -7.894], [0.004, 1.788, -7.896], [-9.435, 1.824, -7.879], [-6.284, 1.826, -7.868], [-4.729, -0.87, -7.824], [-9.425, -0.012, -7.354], [-7.863, 2.746, -7.328], [-1.564, 2.702, -7.316], [-0.007, 5.43, -7.316], [-4.707, 2.731, -7.311], [-3.135, 0.008, -7.294], [-6.322, 0.014, -7.297], [-9.435, -0.004, -5.444], [-6.301, 0.005, -5.41], [-7.864, 2.73, -5.428], [-3.14, 0.002, -5.409], [-4.712, 2.727, -5.419], [-0.003, -0.007, -5.423], [-1.568, 2.718, -5.422], [-11.002, -0.913, -4.765], [-7.871, -0.907, -4.757], [-9.434, 1.81, -4.769], [-4.721, -0.903, -4.76], [-6.292, 1.824, -4.76], [-1.57, 4.533, -4.756], [-3.142, 1.818, -4.754], [-11.009, -0.908, -2.798], [-7.864, -0.908, -2.798], [-9.436, 1.816, -2.798], [-4.718, -0.908, -2.798], [-6.291, 1.816, -2.798], [-1.573, 4.54, -2.798], [-3.145, 1.816, -2.798], [-9.436, 0.0, -2.226], [-6.291, 0.0, -2.226], [-7.864, 2.724, -2.226], [-3.145, 0.0, -2.226], [-4.718, 2.724, -2.226], [0.0, 0.0, -2.226], [-1.573, 2.724, -2.226], [-9.436, 0.0, -0.334], [-6.291, 0.0, -0.334], [-7.864, 2.724, -0.334], [-3.145, 0.0, -0.334], [-4.718, 2.724, -0.334], [0.0, 0.0, -0.334], [-1.573, 2.724, -0.334], [-11.009, -0.908, 0.334], [-7.864, -0.908, 0.334], [-9.436, 1.816, 0.334], [-4.718, -0.908, 0.334], [-6.291, 1.816, 0.334], [-1.573, 4.54, 0.334], [-3.145, 1.816, 0.334], [-11.009, -0.908, 2.3], [-7.864, -0.908, 2.3], [-9.436, 1.816, 2.3], [-4.718, -0.908, 2.3], [-6.291, 1.816, 2.3], [-1.573, 4.54, 2.3], [-3.145, 1.816, 2.3], [-9.436, 0.0, 2.872], [-6.291, 0.0, 2.872], [-7.864, 2.724, 2.872], [-3.145, 0.0, 2.872], [-4.718, 2.724, 2.872], [0.0, 0.0, 2.872], [-1.573, 2.724, 2.872], [-9.431, 0.002, 4.766], [-6.288, -0.004, 4.776], [-7.867, 2.724, 4.768], [-3.138, -0.005, 4.757], [-4.709, 2.721, 4.755], [0.01, -0.003, 4.771], [-1.564, 2.719, 4.772], [-10.994, -0.911, 5.431], [-7.87, -0.911, 5.435], [-9.431, 1.808, 5.444], [-4.703, -0.917, 5.423], [-6.284, 1.828, 5.416], [-1.568, 4.541, 5.424], [-3.144, 1.806, 5.421], [-4.693, 2.705, 7.989], [-9.434, -0.002, 8.019], [-1.564, 4.54, 7.384], [-6.278, 1.84, 7.366], [-7.874, -0.909, 7.409], [-10.981, -0.912, 7.398], [-3.138, 1.795, 7.375], [-4.693, -0.922, 7.382], [-9.429, 1.8, 7.424], [-1.567, 2.711, 7.923], [0.003, 5.446, 7.967], [-6.271, 0.019, 7.882], [-3.133, -0.007, 7.976], [-7.849, 2.712, 7.983], [-1.544, 2.705, 9.77], [-6.26, 0.025, 9.713], [-4.768, -0.918, 10.42], [-11.078, -0.911, 10.611], [-0.029, 0.008, 9.861], [-3.14, -0.019, 9.907], [-7.906, 2.738, 9.877], [-9.483, 1.912, 10.612], [-3.032, 1.798, 10.677], [-7.753, -0.891, 10.412], [-1.568, 4.475, 10.523], [-9.426, 0.024, 10.031], [-4.627, 2.699, 9.883], [-6.271, 1.799, 11.083], [-3.754, 3.443, 13.175], [-9.226, -0.394, 13.0], [-0.886, 3.511, 12.821], [-6.351, -0.929, 12.761], [-1.661, 0.801, 13.511], [-4.598, 0.795, 13.802], [-9.91, 2.352, 13.31], [-3.569, -0.768, 15.718], [-9.035, 0.567, 15.726], [-6.47, -0.637, 15.719], [-0.93, 3.523, 15.776], [-4.331, 2.043, 16.491], [-9.84, -2.064, 16.386], [-1.704, 0.901, 16.576], [-7.228, 2.148, 16.606], [-0.802, 4.719, 18.562], [-6.309, 0.599, 18.448], [-9.218, 0.762, 18.636], [-3.699, -0.595, 18.641], [-1.601, 2.095, 19.281], [-7.111, -2.017, 19.277], [-10.017, -1.858, 19.459], [-4.509, 2.25, 19.513], [-9.042, 2.086, 21.264], [-3.584, 0.691, 21.264], [-6.505, 0.713, 21.409], [-0.876, -0.565, 21.721]]}}, {"contact_face": "(001)", "contact_strains_percent": [1.6, -2.2], "area_angstrom2": 68.5, "formula": "Al32Ga39Ge19N73Y22", "electron_barrier_eV": 1.02, "hole_barrier_eV": 3.17, "interface_energy_J_per_m2": 1.27, "rough_electron_barrier_at_the_opposite_face_eV": 1.85, "depth_of_the_deepest_atom_whose_bonding_differs_from_the_bulks_angstrom": 5.1, "k_mesh": [4, 4, 1], "largest_force_eV_per_angstrom": 0.023, "relaxation_settled": true, "thickest_mixed_layer_angstrom": 1.8, "contact_atoms": 41, "contact_atoms_over_3.6_angstrom_from_the_semiconductors": 23, "structure_from_the_learned_potential": {"lattice_angstrom": [[-1.573, 8.172, 0.0], [-7.864, -2.724, 0.0], [-0.57, 0.707, 37.776]], "species": ["Ge", "Y", "Ge", "Ge", "Y", "Y", "N", "Ge", "Y", "Y", "Y", "N", "N", "N", "N", "N", "N", "N", "N", "Ga", "Ga", "Ga", "Ga", "Ga", "Ga", "Ga", "Ga", "N", "N", "N", "N", "N", "N", "N", "N", "Al", "Al", "Al", "Al", "Al", "Al", "Al", "Al", "N", "N", "N", "N", "N", "N", "N", "N", "Ga", "Ga", "Ga", "Ga", "Ga", "Ga", "Ga", "Ga", "N", "N", "N", "N", "N", "N", "N", "N", "Al", "Al", "Al", "Al", "Al", "Al", "Al", "Al", "N", "N", "N", "N", "N", "N", "N", "N", "Ga", "Ga", "Ga", "Ga", "Ga", "Ga", "Ga", "Ga", "N", "N", "N", "N", "N", "N", "N", "N", "Al", "Al", "Al", "Al", "Al", "Al", "Al", "Al", "N", "N", "N", "N", "N", "N", "N", "N", "Ga", "Ga", "Ga", "Ga", "Ga", "Ga", "Ga", "Ga", "Al", "Al", "Al", "N", "N", "N", "Al", "N", "N", "N", "Al", "Al", "N", "N", "Al", "Al", "N", "N", "Ga", "Ga", "N", "N", "Ga", "Ga", "N", "N", "N", "Ga", "Ga", "Ga", "N", "Y", "Y", "Y", "Ge", "Ge", "Y", "Ge", "Ge", "Ge", "Ge", "Y", "Y", "Y", "Y", "Y", "Y", "Ge", "Ge", "Ge", "Ge", "Ge", "Ge", "Y", "Y", "Y", "Y", "Y", "Y", "Ge", "Ge", "Ge"], "cartesian_positions_angstrom": [[-8.474, 4.423, -14.428], [-1.616, 0.362, -14.396], [-2.574, 3.536, -14.26], [-4.569, -0.558, -14.33], [-7.301, 1.362, -14.386], [-5.416, 4.643, -14.173], [-5.517, 2.501, -13.992], [-1.177, 2.553, -12.426], [-4.249, 1.568, -12.369], [-1.623, 5.756, -12.145], [-6.305, -1.764, -12.15], [-6.338, 5.47, -10.653], [-9.378, 5.403, -10.649], [-6.258, -0.038, -10.625], [-3.117, 5.456, -10.535], [-3.165, 0.091, -10.58], [-7.945, 2.692, -10.53], [-1.571, 2.721, -10.484], [-4.717, 2.707, -10.5], [-4.744, 4.56, -9.992], [-3.183, 7.33, -9.936], [-6.337, 1.797, -9.922], [-4.642, -0.891, -9.858], [-7.848, -0.932, -9.823], [-7.821, 4.494, -9.825], [-3.146, 1.819, -9.738], [-1.599, 4.501, -9.697], [-4.73, 4.551, -7.961], [-3.143, 7.278, -7.943], [-6.303, 1.804, -7.936], [-4.709, -0.907, -7.911], [-7.862, -0.916, -7.898], [-7.857, 4.53, -7.897], [-3.134, 1.827, -7.835], [-1.58, 4.523, -7.815], [-4.739, 2.745, -7.343], [-3.179, 5.461, -7.333], [-6.279, 5.448, -7.33], [-6.278, 0.004, -7.325], [-1.574, 8.155, -7.32], [-3.137, -0.008, -7.307], [-7.849, 2.716, -7.298], [-1.564, 2.71, -7.252], [-6.289, -0.0, -5.439], [-7.861, 2.725, -5.422], [-3.145, -0.003, -5.428], [-4.727, 2.73, -5.446], [-6.292, 5.449, -5.442], [-0.001, -0.003, -5.436], [-1.568, 2.719, -5.394], [-3.155, 5.453, -5.441], [-7.854, -0.914, -4.749], [-1.579, 4.548, -4.756], [-4.718, -0.911, -4.759], [-6.288, 1.815, -4.756], [-7.861, 4.542, -4.758], [-3.146, 7.264, -4.754], [-3.157, 1.816, -4.757], [-4.722, 4.542, -4.76], [-7.864, -0.908, -2.798], [-1.573, 4.54, -2.798], [-4.718, -0.908, -2.798], [-6.291, 1.816, -2.798], [-7.864, 4.54, -2.798], [-3.145, 7.264, -2.798], [-3.145, 1.816, -2.798], [-4.718, 4.54, -2.798], [-6.291, 0.0, -2.226], [-7.864, 2.724, -2.226], [-3.145, 0.0, -2.226], [-4.718, 2.724, -2.226], [-6.291, 5.448, -2.226], [0.0, 0.0, -2.226], [-1.573, 2.724, -2.226], [-3.145, 5.448, -2.226], [-6.291, 0.0, -0.334], [-7.864, 2.724, -0.334], [-3.145, 0.0, -0.334], [-4.718, 2.724, -0.334], [-6.291, 5.448, -0.334], [0.0, 0.0, -0.334], [-1.573, 2.724, -0.334], [-3.145, 5.448, -0.334], [-7.864, -0.908, 0.334], [-1.573, 4.54, 0.334], [-4.718, -0.908, 0.334], [-6.291, 1.816, 0.334], [-7.864, 4.54, 0.334], [-3.145, 7.264, 0.334], [-3.145, 1.816, 0.334], [-4.718, 4.54, 0.334], [-7.864, -0.908, 2.3], [-1.573, 4.54, 2.3], [-4.718, -0.908, 2.3], [-6.291, 1.816, 2.3], [-7.864, 4.54, 2.3], [-3.145, 7.264, 2.3], [-3.145, 1.816, 2.3], [-4.718, 4.54, 2.3], [-6.291, 0.0, 2.872], [-7.864, 2.724, 2.872], [-3.145, 0.0, 2.872], [-4.718, 2.724, 2.872], [-6.291, 5.448, 2.872], [0.0, 0.0, 2.872], [-1.573, 2.724, 2.872], [-3.145, 5.448, 2.872], [-6.296, -0.006, 4.798], [-7.859, 2.744, 4.787], [-3.165, -0.014, 4.793], [-4.73, 2.687, 4.762], [-6.288, 5.443, 4.772], [0.011, 0.01, 4.805], [-1.578, 2.727, 4.776], [-3.112, 5.474, 4.756], [-7.874, -0.896, 5.454], [-1.553, 4.542, 5.405], [-4.736, -0.938, 5.468], [-6.319, 1.807, 5.418], [-7.84, 4.554, 5.476], [-3.148, 7.29, 5.402], [-3.14, 1.806, 5.403], [-4.702, 4.532, 5.421], [-9.469, 5.483, 7.965], [-3.351, 5.354, 7.541], [-6.341, 0.04, 8.013], [-1.644, 4.582, 7.398], [-4.784, -0.932, 7.461], [-3.214, 1.853, 7.397], [-4.752, 2.912, 7.582], [-7.866, 4.572, 7.48], [-3.221, 7.246, 7.454], [-7.919, -0.866, 7.433], [-3.252, 0.039, 7.983], [-1.649, 2.776, 8.011], [-4.718, 4.523, 8.537], [-6.336, 1.891, 7.472], [-6.39, 5.499, 8.271], [-7.968, 2.773, 8.053], [-3.251, -0.053, 9.862], [-1.66, 2.85, 9.862], [-3.219, 7.246, 10.194], [-7.966, -0.83, 10.686], [-6.512, 5.561, 10.213], [-8.019, 2.802, 10.018], [-4.831, 4.601, 10.462], [-6.431, 1.892, 10.507], [-3.238, 5.586, 11.039], [-6.34, 0.1, 9.93], [-0.08, 0.034, 9.856], [-4.817, -0.797, 10.774], [-1.622, 4.501, 10.828], [-8.06, 4.617, 10.84], [-5.003, 2.844, 11.253], [-2.996, 1.722, 11.246], [-2.963, 6.241, 13.283], [-7.141, -0.929, 13.468], [-4.131, -0.294, 13.288], [-1.822, 3.386, 13.395], [-5.229, 2.819, 13.51], [-7.842, 4.303, 13.426], [-3.531, 4.28, 15.313], [-5.612, 0.613, 15.361], [-9.346, 5.129, 15.322], [-2.455, 1.212, 15.3], [-6.107, 5.757, 15.418], [-8.224, 2.108, 15.452], [-4.94, 2.678, 17.406], [-2.881, 6.264, 17.424], [-7.061, -0.971, 17.404], [-7.545, 4.149, 17.465], [-3.865, -0.37, 17.445], [-1.787, 3.218, 17.481], [-9.137, 5.077, 19.379], [-5.441, 0.548, 19.394], [-3.375, 4.13, 19.46], [-2.329, 1.125, 19.45], [-8.066, 2.01, 19.431], [-5.951, 5.662, 19.404], [-4.943, 2.594, 21.711], [-2.797, 6.246, 21.44], [-6.947, -0.957, 21.406], [-7.648, 4.232, 21.29], [-3.795, -0.513, 21.464], [-1.718, 3.212, 21.494]]}, "structure_relaxed_in_r2scan": {"lattice_angstrom": [[-1.573, 8.172, 0.0], [-7.864, -2.724, 0.0], [-0.518, 0.647, 37.73]], "species": ["Ge", "Y", "Ge", "Ge", "Y", "Y", "N", "Ge", "Y", "Y", "Y", "N", "N", "N", "N", "N", "N", "N", "N", "Ga", "Ga", "Ga", "Ga", "Ga", "Ga", "Ga", "Ga", "N", "N", "N", "N", "N", "N", "N", "N", "Al", "Al", "Al", "Al", "Al", "Al", "Al", "Al", "N", "N", "N", "N", "N", "N", "N", "N", "Ga", "Ga", "Ga", "Ga", "Ga", "Ga", "Ga", "Ga", "N", "N", "N", "N", "N", "N", "N", "N", "Al", "Al", "Al", "Al", "Al", "Al", "Al", "Al", "N", "N", "N", "N", "N", "N", "N", "N", "Ga", "Ga", "Ga", "Ga", "Ga", "Ga", "Ga", "Ga", "N", "N", "N", "N", "N", "N", "N", "N", "Al", "Al", "Al", "Al", "Al", "Al", "Al", "Al", "N", "N", "N", "N", "N", "N", "N", "N", "Ga", "Ga", "Ga", "Ga", "Ga", "Ga", "Ga", "Ga", "Al", "Al", "Al", "N", "N", "N", "Al", "N", "N", "N", "Al", "Al", "N", "N", "Al", "Al", "N", "N", "Ga", "Ga", "N", "N", "Ga", "Ga", "N", "N", "N", "Ga", "Ga", "Ga", "N", "Y", "Y", "Y", "Ge", "Ge", "Y", "Ge", "Ge", "Ge", "Ge", "Y", "Y", "Y", "Y", "Y", "Y", "Ge", "Ge", "Ge", "Ge", "Ge", "Ge", "Y", "Y", "Y", "Y", "Y", "Y", "Ge", "Ge", "Ge"], "cartesian_positions_angstrom": [[-8.48, 4.406, -14.408], [-1.616, 0.39, -14.396], [-2.559, 3.537, -14.286], [-4.527, -0.57, -14.298], [-7.289, 1.381, -14.373], [-5.407, 4.63, -14.254], [-5.51, 2.506, -13.975], [-1.099, 2.576, -12.435], [-4.208, 1.616, -12.408], [-1.631, 5.668, -12.191], [-6.3, -1.773, -12.16], [-6.338, 5.475, -10.62], [-9.37, 5.412, -10.607], [-6.256, -0.048, -10.585], [-3.112, 5.454, -10.514], [-3.16, 0.091, -10.554], [-7.944, 2.692, -10.504], [-1.57, 2.725, -10.488], [-4.714, 2.705, -10.488], [-4.744, 4.562, -10.006], [-3.175, 7.324, -9.954], [-6.337, 1.794, -9.941], [-4.64, -0.89, -9.856], [-7.849, -0.933, -9.825], [-7.824, 4.489, -9.826], [-3.141, 1.82, -9.746], [-1.594, 4.504, -9.696], [-4.729, 4.551, -7.945], [-3.142, 7.277, -7.927], [-6.302, 1.805, -7.921], [-4.709, -0.908, -7.886], [-7.862, -0.914, -7.884], [-7.858, 4.533, -7.872], [-3.134, 1.83, -7.826], [-1.58, 4.525, -7.802], [-4.739, 2.745, -7.351], [-3.179, 5.462, -7.339], [-6.279, 5.447, -7.331], [-6.277, 0.005, -7.329], [-1.575, 8.155, -7.323], [-3.135, -0.006, -7.316], [-7.847, 2.718, -7.304], [-1.565, 2.712, -7.257], [-6.289, -0.0, -5.428], [-7.86, 2.723, -5.412], [-3.144, -0.001, -5.419], [-4.724, 2.729, -5.437], [-6.29, 5.448, -5.427], [-0.0, -0.002, -5.424], [-1.566, 2.719, -5.386], [-3.153, 5.453, -5.431], [-7.854, -0.914, -4.755], [-1.578, 4.548, -4.763], [-4.717, -0.91, -4.767], [-6.287, 1.815, -4.763], [-7.86, 4.541, -4.765], [-3.146, 7.264, -4.762], [-3.156, 1.816, -4.764], [-4.72, 4.54, -4.766], [-7.864, -0.908, -2.798], [-1.573, 4.54, -2.798], [-4.718, -0.908, -2.798], [-6.291, 1.816, -2.798], [-7.864, 4.54, -2.798], [-3.145, 7.264, -2.798], [-3.145, 1.816, -2.798], [-4.718, 4.54, -2.798], [-6.291, 0.0, -2.226], [-7.864, 2.724, -2.226], [-3.145, 0.0, -2.226], [-4.718, 2.724, -2.226], [-6.291, 5.448, -2.226], [0.0, 0.0, -2.226], [-1.573, 2.724, -2.226], [-3.145, 5.448, -2.226], [-6.291, 0.0, -0.334], [-7.864, 2.724, -0.334], [-3.145, 0.0, -0.334], [-4.718, 2.724, -0.334], [-6.291, 5.448, -0.334], [0.0, 0.0, -0.334], [-1.573, 2.724, -0.334], [-3.145, 5.448, -0.334], [-7.864, -0.908, 0.334], [-1.573, 4.54, 0.334], [-4.718, -0.908, 0.334], [-6.291, 1.816, 0.334], [-7.864, 4.54, 0.334], [-3.145, 7.264, 0.334], [-3.145, 1.816, 0.334], [-4.718, 4.54, 0.334], [-7.864, -0.908, 2.3], [-1.573, 4.54, 2.3], [-4.718, -0.908, 2.3], [-6.291, 1.816, 2.3], [-7.864, 4.54, 2.3], [-3.145, 7.264, 2.3], [-3.145, 1.816, 2.3], [-4.718, 4.54, 2.3], [-6.291, 0.0, 2.872], [-7.864, 2.724, 2.872], [-3.145, 0.0, 2.872], [-4.718, 2.724, 2.872], [-6.291, 5.448, 2.872], [0.0, 0.0, 2.872], [-1.573, 2.724, 2.872], [-3.145, 5.448, 2.872], [-6.297, -0.004, 4.793], [-7.862, 2.744, 4.781], [-3.163, -0.011, 4.786], [-4.732, 2.678, 4.736], [-6.282, 5.441, 4.766], [0.013, 0.011, 4.801], [-1.579, 2.73, 4.772], [-3.106, 5.482, 4.73], [-7.876, -0.893, 5.457], [-1.564, 4.551, 5.412], [-4.734, -0.942, 5.472], [-6.316, 1.815, 5.423], [-7.833, 4.555, 5.482], [-3.149, 7.283, 5.405], [-3.15, 1.81, 5.409], [-4.683, 4.523, 5.453], [-9.476, 5.481, 7.971], [-3.379, 5.344, 7.572], [-6.341, 0.055, 8.017], [-1.652, 4.591, 7.397], [-4.79, -0.926, 7.458], [-3.221, 1.861, 7.397], [-4.756, 2.952, 7.6], [-7.869, 4.58, 7.479], [-3.232, 7.25, 7.437], [-7.924, -0.861, 7.426], [-3.261, 0.044, 7.997], [-1.651, 2.782, 8.023], [-4.72, 4.527, 8.599], [-6.342, 1.909, 7.458], [-6.396, 5.509, 8.311], [-7.979, 2.782, 8.073], [-3.273, -0.059, 9.864], [-1.658, 2.859, 9.865], [-3.232, 7.261, 10.208], [-7.957, -0.831, 10.674], [-6.542, 5.582, 10.236], [-8.04, 2.813, 10.026], [-4.859, 4.622, 10.521], [-6.46, 1.899, 10.536], [-3.238, 5.609, 11.046], [-6.346, 0.125, 9.912], [-0.092, 0.036, 9.847], [-4.848, -0.774, 10.818], [-1.636, 4.495, 10.872], [-8.087, 4.626, 10.875], [-5.015, 2.835, 11.243], [-3.018, 1.729, 11.232], [-2.99, 6.208, 13.297], [-7.169, -0.962, 13.482], [-4.114, -0.302, 13.301], [-1.903, 3.363, 13.401], [-5.192, 2.817, 13.508], [-7.844, 4.28, 13.409], [-3.496, 4.246, 15.338], [-5.618, 0.605, 15.337], [-9.374, 5.112, 15.314], [-2.456, 1.179, 15.331], [-6.122, 5.746, 15.394], [-8.21, 2.09, 15.408], [-4.929, 2.635, 17.379], [-2.865, 6.241, 17.414], [-7.049, -0.997, 17.387], [-7.513, 4.113, 17.431], [-3.837, -0.415, 17.431], [-1.777, 3.197, 17.454], [-9.138, 5.056, 19.351], [-5.446, 0.518, 19.377], [-3.384, 4.113, 19.434], [-2.313, 1.111, 19.416], [-8.058, 1.983, 19.404], [-5.942, 5.626, 19.379], [-4.88, 2.533, 21.632], [-2.772, 6.205, 21.424], [-6.91, -1.008, 21.39], [-7.631, 4.188, 21.231], [-3.788, -0.528, 21.393], [-1.648, 3.172, 21.455]]}}, {"contact_face": "(111)", "contact_strains_percent": [-1.5, -6.0], "area_angstrom2": 60.0, "formula": "Al28Ga34Ge19N63Y20", "electron_barrier_eV": 1.67, "hole_barrier_eV": 2.51, "interface_energy_J_per_m2": 1.15, "rough_electron_barrier_at_the_opposite_face_eV": 1.39, "k_mesh": [6, 2, 1], "largest_force_eV_per_angstrom": 0.109, "relaxation_settled": true, "thickest_mixed_layer_angstrom": 0.0, "contact_atoms": 39, "contact_atoms_over_3.6_angstrom_from_the_semiconductors": 24, "structure_from_the_learned_potential": {"lattice_angstrom": [[0.0, 5.448, 0.0], [-11.009, -2.724, 0.0], [0.645, 0.819, 37.598]], "species": ["Y", "Y", "Ge", "Ge", "Ge", "Ge", "Y", "Y", "Ge", "Y", "Y", "N", "N", "N", "N", "N", "N", "N", "Ga", "Ga", "Ga", "Ga", "Ga", "Ga", "Ga", "N", "N", "N", "N", "N", "N", "N", "Al", "Al", "Al", "Al", "Al", "Al", "Al", "N", "N", "N", "N", "N", "N", "N", "Ga", "Ga", "Ga", "Ga", "Ga", "Ga", "Ga", "N", "N", "N", "N", "N", "N", "N", "Al", "Al", "Al", "Al", "Al", "Al", "Al", "N", "N", "N", "N", "N", "N", "N", "Ga", "Ga", "Ga", "Ga", "Ga", "Ga", "Ga", "N", "N", "N", "N", "N", "N", "N", "Al", "Al", "Al", "Al", "Al", "Al", "Al", "N", "N", "N", "N", "N", "N", "N", "Ga", "Ga", "Ga", "Ga", "Ga", "Ga", "Ga", "Al", "Al", "N", "N", "N", "N", "N", "N", "N", "Al", "Al", "Al", "Al", "Al", "N", "Ga", "N", "N", "N", "Ga", "Ga", "N", "Ga", "Ga", "N", "Ga", "N", "Y", "Y", "Ge", "Ge", "Y", "Y", "Ge", "Ge", "Ge", "Ge", "Y", "Y", "Y", "Y", "Ge", "Ge", "Ge", "Ge", "Y", "Y", "Y", "Y", "Ge", "Ge", "Ge", "Ge", "Y", "Y"], "cartesian_positions_angstrom": [[-9.522, -0.176, -15.371], [-4.008, 3.885, -15.354], [-1.121, 3.795, -15.309], [-6.608, -0.393, -15.138], [-2.178, -0.292, -13.442], [-7.524, 1.157, -13.406], [-10.323, 2.505, -12.912], [-1.476, 2.489, -12.681], [-9.417, -0.218, -12.391], [-6.83, 3.741, -12.325], [-4.657, 0.884, -12.208], [-4.78, 2.65, -10.709], [-10.976, -2.689, -10.647], [-6.233, -0.088, -10.606], [-3.232, 0.046, -10.555], [-7.85, 2.769, -10.516], [-1.586, 2.735, -10.488], [-9.406, 0.025, -10.453], [-1.586, 4.606, -9.981], [-6.34, 1.754, -9.845], [-4.69, -1.012, -9.835], [-9.433, 1.881, -9.852], [-0.01, 1.807, -9.84], [-3.149, 1.833, -9.813], [-7.852, -0.889, -9.748], [-1.571, 4.563, -7.969], [-6.291, 1.792, -7.911], [-4.717, -0.943, -7.903], [-9.437, 1.824, -7.906], [0.006, 1.822, -7.904], [-3.159, 1.826, -7.895], [-7.856, -0.901, -7.848], [-1.571, 2.753, -7.343], [-3.134, -0.008, -7.334], [-0.013, 0.004, -7.324], [-7.866, 2.712, -7.298], [-4.724, 2.708, -7.29], [-9.447, 0.012, -7.294], [-6.272, -0.012, -7.287], [-9.439, 0.004, -5.423], [-6.284, -0.001, -5.42], [-7.863, 2.72, -5.426], [-3.145, -0.001, -5.449], [-4.723, 2.72, -5.422], [-0.005, 0.002, -5.44], [-1.576, 2.732, -5.454], [-11.017, -0.905, -4.757], [-7.865, -0.908, -4.75], [-9.444, 1.821, -4.75], [-4.71, -0.909, -4.749], [-6.292, 1.814, -4.742], [-1.574, 4.541, -4.757], [-3.14, 1.814, -4.759], [-11.009, -0.908, -2.798], [-7.864, -0.908, -2.798], [-9.436, 1.816, -2.798], [-4.718, -0.908, -2.798], [-6.291, 1.816, -2.798], [-1.573, 4.54, -2.798], [-3.145, 1.816, -2.798], [-9.436, 0.0, -2.226], [-6.291, 0.0, -2.226], [-7.864, 2.724, -2.226], [-3.145, 0.0, -2.226], [-4.718, 2.724, -2.226], [0.0, 0.0, -2.226], [-1.573, 2.724, -2.226], [-9.436, 0.0, -0.334], [-6.291, 0.0, -0.334], [-7.864, 2.724, -0.334], [-3.145, 0.0, -0.334], [-4.718, 2.724, -0.334], [0.0, 0.0, -0.334], [-1.573, 2.724, -0.334], [-11.009, -0.908, 0.334], [-7.864, -0.908, 0.334], [-9.436, 1.816, 0.334], [-4.718, -0.908, 0.334], [-6.291, 1.816, 0.334], [-1.573, 4.54, 0.334], [-3.145, 1.816, 0.334], [-11.009, -0.908, 2.3], [-7.864, -0.908, 2.3], [-9.436, 1.816, 2.3], [-4.718, -0.908, 2.3], [-6.291, 1.816, 2.3], [-1.573, 4.54, 2.3], [-3.145, 1.816, 2.3], [-9.436, 0.0, 2.872], [-6.291, 0.0, 2.872], [-7.864, 2.724, 2.872], [-3.145, 0.0, 2.872], [-4.718, 2.724, 2.872], [0.0, 0.0, 2.872], [-1.573, 2.724, 2.872], [-9.444, 0.008, 4.772], [-6.294, -0.004, 4.776], [-7.877, 2.726, 4.769], [-3.14, -0.005, 4.771], [-4.713, 2.723, 4.762], [0.002, 0.004, 4.78], [-1.568, 2.724, 4.782], [-11.002, -0.908, 5.437], [-7.879, -0.906, 5.418], [-9.441, 1.816, 5.441], [-4.713, -0.913, 5.413], [-6.295, 1.828, 5.397], [-1.566, 4.542, 5.426], [-3.145, 1.811, 5.413], [-3.133, -0.012, 7.94], [-9.437, 0.013, 8.003], [-6.294, 1.84, 7.347], [-7.887, -0.897, 7.392], [0.014, 1.816, 7.433], [-1.559, 4.54, 7.416], [-4.708, -0.919, 7.398], [-3.146, 1.796, 7.39], [-9.444, 1.816, 7.435], [-6.302, 0.031, 7.867], [-1.577, 2.713, 7.93], [-4.725, 2.694, 7.946], [0.002, 0.007, 7.992], [-7.852, 2.728, 7.958], [-6.302, 0.042, 9.714], [-4.802, -0.93, 10.261], [-1.584, 2.694, 9.814], [-7.874, 2.757, 9.833], [-4.673, 2.687, 9.856], [-9.411, 1.94, 10.596], [-3.119, 1.793, 10.536], [-0.029, 0.026, 9.948], [-7.794, -0.896, 10.432], [-1.57, 4.473, 10.562], [-3.139, -0.037, 9.91], [-0.046, 1.863, 10.597], [-9.439, 0.051, 10.012], [-6.3, 1.788, 11.138], [-3.8, -1.09, 13.202], [-6.628, -1.005, 12.768], [-1.068, 3.234, 12.858], [-9.231, 0.143, 13.081], [-0.413, 0.446, 13.617], [-3.063, 1.635, 13.22], [-8.549, 2.767, 13.209], [-4.144, 3.603, 15.922], [-9.641, -0.625, 15.807], [-6.737, -0.713, 15.776], [-1.257, 3.313, 15.852], [-3.4, 0.786, 16.391], [-8.915, 2.043, 16.426], [-6.028, 2.0, 16.682], [-0.508, 0.517, 16.609], [-6.936, 3.473, 18.565], [-1.437, 2.126, 18.568], [-9.545, -0.743, 18.71], [-4.031, 3.36, 18.763], [-6.152, 0.657, 19.384], [-0.641, 4.762, 19.337], [-8.753, 1.888, 19.507], [-3.256, 0.547, 19.504], [-9.644, -1.982, 21.417], [-4.162, 2.039, 21.431], [-1.25, 1.951, 21.516], [-6.764, 3.284, 21.55]]}, "structure_relaxed_in_r2scan": {"lattice_angstrom": [[0.0, 5.448, 0.0], [-11.009, -2.724, 0.0], [0.644, 0.936, 37.563]], "species": ["Y", "Y", "Ge", "Ge", "Ge", "Ge", "Y", "Y", "Ge", "Y", "Y", "N", "N", "N", "N", "N", "N", "N", "Ga", "Ga", "Ga", "Ga", "Ga", "Ga", "Ga", "N", "N", "N", "N", "N", "N", "N", "Al", "Al", "Al", "Al", "Al", "Al", "Al", "N", "N", "N", "N", "N", "N", "N", "Ga", "Ga", "Ga", "Ga", "Ga", "Ga", "Ga", "N", "N", "N", "N", "N", "N", "N", "Al", "Al", "Al", "Al", "Al", "Al", "Al", "N", "N", "N", "N", "N", "N", "N", "Ga", "Ga", "Ga", "Ga", "Ga", "Ga", "Ga", "N", "N", "N", "N", "N", "N", "N", "Al", "Al", "Al", "Al", "Al", "Al", "Al", "N", "N", "N", "N", "N", "N", "N", "Ga", "Ga", "Ga", "Ga", "Ga", "Ga", "Ga", "Al", "Al", "N", "N", "N", "N", "N", "N", "N", "Al", "Al", "Al", "Al", "Al", "N", "Ga", "N", "N", "N", "Ga", "Ga", "N", "Ga", "Ga", "N", "Ga", "N", "Y", "Y", "Ge", "Ge", "Y", "Y", "Ge", "Ge", "Ge", "Ge", "Y", "Y", "Y", "Y", "Ge", "Ge", "Ge", "Ge", "Y", "Y", "Y", "Y", "Ge", "Ge", "Ge", "Ge", "Y", "Y"], "cartesian_positions_angstrom": [[-9.537, -0.171, -15.329], [-4.011, 3.876, -15.368], [-1.13, 3.787, -15.29], [-6.595, -0.398, -15.091], [-2.192, -0.292, -13.439], [-7.525, 1.147, -13.358], [-10.327, 2.503, -12.924], [-1.434, 2.495, -12.661], [-9.413, -0.223, -12.361], [-6.797, 3.743, -12.306], [-4.664, 0.922, -12.345], [-4.787, 2.649, -10.686], [-10.975, -2.686, -10.618], [-6.238, -0.088, -10.574], [-3.234, 0.052, -10.536], [-7.847, 2.77, -10.479], [-1.583, 2.74, -10.458], [-9.408, 0.024, -10.417], [-1.594, 4.615, -9.99], [-6.328, 1.744, -9.852], [-4.685, -1.0, -9.85], [-9.434, 1.883, -9.851], [-0.011, 1.808, -9.826], [-3.167, 1.83, -9.828], [-7.847, -0.892, -9.739], [-1.572, 4.565, -7.947], [-6.29, 1.791, -7.891], [-4.716, -0.941, -7.887], [-9.438, 1.826, -7.884], [0.006, 1.823, -7.877], [-3.16, 1.83, -7.881], [-7.857, -0.899, -7.826], [-1.575, 2.755, -7.35], [-3.136, -0.004, -7.345], [-0.015, 0.003, -7.325], [-7.862, 2.713, -7.305], [-4.725, 2.711, -7.298], [-9.446, 0.015, -7.294], [-6.269, -0.013, -7.293], [-9.438, 0.004, -5.411], [-6.283, -0.001, -5.412], [-7.862, 2.72, -5.418], [-3.145, -0.001, -5.442], [-4.721, 2.721, -5.414], [-0.004, 0.003, -5.429], [-1.576, 2.732, -5.444], [-11.018, -0.904, -4.764], [-7.863, -0.908, -4.758], [-9.442, 1.821, -4.755], [-4.709, -0.909, -4.756], [-6.29, 1.814, -4.75], [-1.575, 4.541, -4.764], [-3.14, 1.813, -4.767], [-11.009, -0.908, -2.798], [-7.864, -0.908, -2.798], [-9.436, 1.816, -2.798], [-4.718, -0.908, -2.798], [-6.291, 1.816, -2.798], [-1.573, 4.54, -2.798], [-3.145, 1.816, -2.798], [-9.436, 0.0, -2.226], [-6.291, 0.0, -2.226], [-7.864, 2.724, -2.226], [-3.145, 0.0, -2.226], [-4.718, 2.724, -2.226], [0.0, 0.0, -2.226], [-1.573, 2.724, -2.226], [-9.436, 0.0, -0.334], [-6.291, 0.0, -0.334], [-7.864, 2.724, -0.334], [-3.145, 0.0, -0.334], [-4.718, 2.724, -0.334], [0.0, 0.0, -0.334], [-1.573, 2.724, -0.334], [-11.009, -0.908, 0.334], [-7.864, -0.908, 0.334], [-9.436, 1.816, 0.334], [-4.718, -0.908, 0.334], [-6.291, 1.816, 0.334], [-1.573, 4.54, 0.334], [-3.145, 1.816, 0.334], [-11.009, -0.908, 2.3], [-7.864, -0.908, 2.3], [-9.436, 1.816, 2.3], [-4.718, -0.908, 2.3], [-6.291, 1.816, 2.3], [-1.573, 4.54, 2.3], [-3.145, 1.816, 2.3], [-9.436, 0.0, 2.872], [-6.291, 0.0, 2.872], [-7.864, 2.724, 2.872], [-3.145, 0.0, 2.872], [-4.718, 2.724, 2.872], [0.0, 0.0, 2.872], [-1.573, 2.724, 2.872], [-9.444, 0.005, 4.762], [-6.292, -0.007, 4.765], [-7.876, 2.723, 4.761], [-3.138, -0.008, 4.762], [-4.709, 2.718, 4.754], [0.002, 0.001, 4.772], [-1.565, 2.72, 4.773], [-11.0, -0.911, 5.45], [-7.879, -0.907, 5.426], [-9.442, 1.812, 5.45], [-4.71, -0.917, 5.419], [-6.293, 1.824, 5.405], [-1.566, 4.537, 5.44], [-3.141, 1.806, 5.426], [-3.137, -0.024, 7.97], [-9.435, 0.009, 8.026], [-6.291, 1.834, 7.341], [-7.884, -0.899, 7.382], [0.017, 1.81, 7.426], [-1.562, 4.529, 7.41], [-4.705, -0.926, 7.378], [-3.143, 1.786, 7.384], [-9.442, 1.809, 7.422], [-6.294, 0.021, 7.882], [-1.575, 2.701, 7.961], [-4.718, 2.692, 7.964], [0.002, -0.001, 8.009], [-7.853, 2.725, 7.967], [-6.288, 0.023, 9.713], [-4.804, -0.948, 10.336], [-1.57, 2.676, 9.834], [-7.878, 2.756, 9.826], [-4.659, 2.68, 9.849], [-9.412, 1.944, 10.62], [-3.114, 1.776, 10.569], [-0.027, 0.012, 9.931], [-7.787, -0.901, 10.449], [-1.566, 4.462, 10.583], [-3.138, -0.055, 9.909], [-0.03, 1.835, 10.644], [-9.435, 0.046, 10.007], [-6.288, 1.775, 11.121], [-3.807, -1.033, 13.232], [-6.639, -1.018, 12.76], [-1.108, 3.325, 12.894], [-9.258, 0.125, 13.037], [-0.399, 0.476, 13.602], [-3.064, 1.683, 13.198], [-8.518, 2.719, 13.202], [-4.166, 3.683, 15.952], [-9.658, -0.558, 15.79], [-6.75, -0.643, 15.75], [-1.249, 3.374, 15.84], [-3.386, 0.862, 16.415], [-8.913, 2.122, 16.421], [-6.032, 2.066, 16.647], [-0.516, 0.568, 16.601], [-6.946, 3.545, 18.554], [-1.462, 2.238, 18.589], [-9.56, -0.658, 18.701], [-4.054, 3.444, 18.799], [-6.164, 0.755, 19.398], [-0.652, 4.871, 19.333], [-8.765, 1.966, 19.508], [-3.269, 0.631, 19.504], [-9.65, -1.841, 21.431], [-4.178, 2.16, 21.506], [-1.276, 2.066, 21.516], [-6.776, 3.396, 21.564]]}}], "notes_on_the_results": {"notes": ["in 2 of its 4 cells the two crystals have mixed, so the interface isn't abrupt: the barrier there is that of the mixed layer found, and not of the contact's own crystal and face, and the interface energy includes the heat of that reaction, as far as this thin cell and short search let it go", "the search could add or remove atoms at the chemical potentials given, as if from a reservoir, and the interface energy includes what that gained; had the two crystals been their only source, with pure elements left over or the alloy's proportions shifted, the same cells would give 1.51 J/m², or less if those elements reacted in turn"]}, "run_times": ["structure search with the learned potential PET-MAD, 5 runs (119 to 185 atoms): 437 to 736 s each on 16 vCPUs (AMD EPYC, Intel Xeon).", "r²SCAN relaxation in our DFT code, 4 runs (119 to 185 atoms): 180 to 416 s each on 16 vCPUs (AMD EPYC, Intel Xeon).", "r²SCAN single point in our DFT code (119 atoms): 384 s on 16 vCPUs (AMD EPYC).", "r²SCAN single point in our DFT code, 3 runs (164 to 185 atoms): 115 to 377 s each on 16 vCPUs (AMD EPYC, Intel Xeon)."]}